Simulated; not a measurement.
{"formula": "Sc3HfZn4", "space_group": "P4/mmm", "property": "plasma frequency and Fermi velocity", "method": {"name": "r²SCAN", "program": "The DFT code and BoltzTraP2 26.3.1", "known_error": "In our tests on 28 metals, its plasma frequencies missed the measured ones by 13% in the median and were mostly too high, most of all in the magnets Fe and FeSn, at 1.7 and 2.6 times the measured."}, "notes": ["BoltzTraP2 interpolated the bands from 156 irreducible k-points. The sums over the Fermi surface are at 300 K, without spin–orbit coupling. The plasma frequency is Drude's, unscreened. All electrons are taken to have one mean free path λ, which isn't calculated. Correlations that make electrons heavier are left out."], "structure": {"cell": {"a": 3.305, "c": 13.361}, "sites": [["Sc", "1a", 0, 0, 0], ["Sc", "2g", 0, 0, 0.2517], ["Hf", "1b", 0, 0, 0.5], ["Zn", "2h", 0.5, 0.5, 0.1275], ["Zn", "2h", 0.5, 0.5, 0.3771]], "relaxed_in": "r²SCAN", "starting_structure": "a calculated one from the Alexandria database"}, "values": {"plasma_frequency_eV": 3.46, "rms_fermi_velocity_1e5_m_per_s": 3.23, "resistivity_times_mean_free_path_1e-16_ohm_m2": 15.5, "lowest_plasma_frequency_eV": 2.58, "highest_plasma_frequency_eV": 3.83, "resistivity_times_mean_free_path_along_best_axis_1e-16_ohm_m2": 12.7, "resistivity_times_mean_free_path_along_worst_axis_1e-16_ohm_m2": 27.1}, "ground_state": {"method": "r²SCAN", "program": "dft", "energy_above_hull_meV_per_atom": 11, "magnetic_order": "none"}, "notes_on_the_results": {"notes": ["The plasma frequency is 3.83 eV in the ab plane and 2.58 along c, with a root mean square of 3.46. On their own k-mesh, these sums have 0.80 states per eV and atom at the Fermi level.", "The resistivity times λ is 12.7 × 10⁻¹⁶ Ω m² in the ab plane and 27.1 along c, with a harmonic mean of 15.5."]}, "run_times": {"this_property": ["r²SCAN single point with band energies, 2 runs (8 atoms, 288 k-points): 17 s (bands at 63 k-points) and 21 s (bands at 156 k-points) on 4 vCPUs (AMD EPYC).", "r²SCAN single point with band energies (8 atoms, 288 k-points, bands at 320 k-points): 13 s on 16 vCPUs (AMD EPYC).", "BoltzTraP2, band interpolation and Boltzmann transport, 2 runs (8 atoms, 7 bands): 5 s (63 irreducible k-points) and 5 s (156 irreducible k-points) on 4 vCPUs (AMD EPYC).", "Together these used 6.7 vCPU-minutes."]}}